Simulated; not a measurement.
{"formula": "MgIr2Ga", "space_group": "Fm-3m", "property": "optical response and colour of a metal", "method": {"name": "r²SCAN", "program": "dft", "known_error": "In our tests on 21 metals, its reflectance near 633 nm missed the measured one by 4 percentage points in the median, but by 19 to 28 in copper, TiN and AuAl₂, and in an earlier test by 38 in VN."}, "notes": ["The spectrum is that of independent particles, without local fields or spin–orbit coupling. The free electrons' damping isn't calculated, but taken as 0.1 eV. The transitions between bands are smeared by 0.1 eV, and their lifetimes, which would smooth peaks and dips, are left out.", "A reflectance is a flat surface's at normal incidence, and the colour is that of its mirror reflection in daylight. They and ε are means over polarisations. The film is free-standing and has that mean ε, and the sunlight is AM1.5G. The sphere is far smaller than the wavelength, and a value for a range is a mean over photon energy. The dip is the lowest clear local minimum from 390 to 750 nm, and its place is only rough.", "The lowest plasmon is taken as the first energy at which ε₁ rises through zero with an ε₂ under 2, or under 5 if that zero is sharp. The strongest peak of energy loss can lie far higher. Over 8 eV ε₁ often grazes zero, so the plasmon can be many eV wide, and another zero could have counted. Its energy hasn't been tested against measurement."], "structure": {"cell": {"a": 6.08}, "sites": [["Mg", "4a", 0, 0, 0], ["Ir", "8c", 0.25, 0.25, 0.25], ["Ga", "4b", 0.5, 0.5, 0.5]], "relaxed_in": "r²SCAN", "starting_structure": "a calculated one from the Open Quantum Materials Database"}, "values": {"unscreened_plasma_energy_of_free_electrons_eV": 7.04, "lowest_plasmon_eV": 19.59, "interband_onset_eV": null, "reflectance_percent": {"450 nm": 45, "550 nm": 45, "633 nm": 42, "650 nm": 41}, "permittivity_at_633_nm": {"ε1": 3.1, "ε2": 12}, "dip_in_reflectance": {"wavelength_nm": 710, "reflectance_percent": 37}, "interband_ε2": {"0.5 eV": 25, "0.75 eV": 9.4, "1 eV": 4.2, "1.25 eV": 3.6, "1.5 eV": 4.6, "2 eV": 12, "3 eV": 13, "5 eV": 6.7}, "colour_CIELAB": {"L*": 73, "a*": -2, "b*": -1, "C*": 2}, "sunlight_absorbed_by_an_opaque_piece_percent": 39, "daylight_through_a_10_nm_film_percent": 32, "absorption_of_a_small_sphere_in_water_um2_per_um3": {"400 to 700 nm": 18, "700 to 1350 nm": 10}, "mean_interband_ε2_from_800_to_2500_nm": 7.5}, "ground_state": {"method": "r²SCAN", "program": "dft", "energy_above_hull_meV_per_atom": 0, "magnetic_order": "none"}, "notes_on_the_results": {"notes": ["The mean ε₁ first rises through zero at 1.70 eV, but with an ε₂ of 7.8 that is too damped to count as a plasmon. The lowest zero that is sharp, or has little loss, is the plasmon at 19.59 eV.", "Up to 8 eV, the mean ε₂ of the transitions between bands has local peaks of 13 at 2.3 eV, 11 at 3.9 eV and 10 at 6.0 eV. It is already over 1 at 0.3 eV, the lowest energy that is looked at, so no onset is given. A clear window, in which it stays under 1 just above the plasmon, is looked for only where the plasmon lies under 5 eV.", "Between 0.5 and 5 eV, a small sphere of it in water absorbs with its most prominent peak at 1.58 eV, where its cross-section for each volume is 26 μm² per μm³ and ε is −3.7 + 6.5i. By 5 eV that cross-section has risen further, to 63. The sphere's plasmon needs ε₁ near −3.5 and a small ε₂."]}, "run_times": {"this_property": ["r²SCAN single point with independent-particle optics (4 atoms, 1,024 k-points, 29 empty bands, k·p interpolation between the k-points): 65 s on 4 vCPUs (AMD EPYC)."]}}